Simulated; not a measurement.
{"formula": "CuN2F2", "space_group": "C2/m", "property": "orbital make-up of the electronic states", "method": {"name": "r²SCAN+rVV10, with Löwdin's projections of the states", "program": "our DFT code", "known_error": "In our tests on 61 crystals, our DFT code and VASP agreed within 0.05 eV on a centre and 1 point on a share nine times in ten, but another choice of orbitals often changes a share by 10 to 60% of itself, and typically moves a centre by 0.1 eV, or by 0.3 for an early metal's d and 0.7 for a metal's p."}, "notes": ["Our DFT code projects the states on free atoms' orbitals, made orthogonal by Löwdin's method, and our own script averages over energy, so counts and shares are approximate.", "A shell's centre is the mean energy of the middle 80% of its filled states, over all its element's atoms, and its marks are the means around their 10% and 90% points. Its count includes its share of the bonds, so a formally empty shell has one too.", "What a shell has below the lowest energy that is counted, as in the 2s bands of N, O and F, is left out, so its count can be short.", "Energies are from the valence-band top, and states are counted down to −12 eV. A shell may have gaps between its marks, so its centre is a mean and needn't be a level. Weight in a distant band can pull a mark far out, and the centre too.", "The shares of the highest filled and the lowest empty state are means over any states that are degenerate with them. Those within 0.3 eV can differ, since a flatter band nearby can outweigh that state.", "The rest of the states lies in shells that aren't named, such as most elements' outer s, or in no orbital, as between the atoms. Most metals' empty p shells aren't projected on, so their neighbours' counts and shares take in part of that weight.", "The remaining notes are on the crystal's structure and ground state.", "Without a U, the gap in r²SCAN+rVV10 of a compound with moments on an open d shell can be several times too narrow.", "r²SCAN+rVV10 can choose the wrong magnetic order, or give one to a crystal that really has none."], "values": {"filled_shells": {"Cu 3d": {"electrons_per_atom": 9.1, "centre_eV": -1.78, "lower_mark_eV": -4.9, "upper_mark_eV": -0.5}, "N 2p": {"electrons_per_atom": 3.0, "centre_eV": -4.69, "lower_mark_eV": -6.7, "upper_mark_eV": -3.2}, "F 2p": {"electrons_per_atom": 5.7, "centre_eV": -3.99, "lower_mark_eV": -5.7, "upper_mark_eV": -1.5}}, "shares_within_0.3_eV_of_the_valence_band_top_percent": {"Cu 3d": 78, "F 2p": 19, "the rest": 3}, "shares_within_0.3_eV_of_the_conduction_band_bottom_percent": {"Cu 3d": 74, "F 2p": 24, "the rest": 2}, "shares_of_the_highest_filled_state_percent": {"Cu 3d": 72, "F 2p": 24, "the rest": 3}, "shares_of_the_lowest_empty_state_percent": {"Cu 3d": 76, "F 2p": 21, "the rest": 3}}, "structure": {"cell": {"a": 6.167, "b": 2.944, "c": 7.69, "beta": 101.22}, "sites": [["Cu", "2a", 0, 0, 0], ["N", "4i", 0.0214, 0, 0.4343], ["F", "4i", 0.3351, 0, 0.8794]], "relaxed_in": "r²SCAN+rVV10", "starting_structure": "a calculated one from the Alexandria database"}, "ground_state": {"method": "r²SCAN+rVV10", "program": "our DFT code", "energy_above_hull_meV_per_atom": 73, "magnetic_order": "antiferromagnetic"}, "run_times": {"this_property": ["Our DFT code, r²SCAN+rVV10 single point with density of states (20 atoms, 96 k-points, 816-point k-mesh for the density of states, spin-polarised): 79 s on 16 vCPUs (AMD EPYC)."]}}